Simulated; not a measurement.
{"formula": "Sr2ScGaS5", "space_group": "Cmc2_1", "property": "Seebeck coefficient against doping and temperature", "of": {"carriers": "electrons"}, "method": {"name": "Boltzmann equation at a constant relaxation time, on HSE06's bands with spin–orbit coupling, as our own script fitted them to its levels and r²SCAN's", "program": "The DFT code and BoltzTraP2 26.3.1", "known_error": "In our only tests with gaps over 1 eV in r²SCAN, on three oxides and TiCoSb, whose gaps reach 2.2 eV, it fell short of all 14 measured coefficients, typically by a third. Our checks add no k-points between the lines that a note describes, so a value can occasionally be off by several times what they show, above all where many bands cross near an edge, as in a supercell."}, "notes": ["Each mass is that of one parabolic band with as many electrons and the same conductivity or Seebeck coefficient.", "While one sign of carrier conducts, the coefficient depends on how the relaxation time changes with energy, and not on its length. The second set of values has scattering in proportion to the density of states, which in doped crystals missed measurements by more, nearly always falling short, and sometimes had the wrong sign.", "Doping only moves the Fermi level in the static crystal's bands, which is crude at 10²¹ per cm³. Phonon drag and polarons are left out, and whether the crystal can be so doped or so heated isn't calculated.", "The remaining notes are on the crystal's structure and ground state.", "The gap in r²SCAN is typically 20 to 30% too narrow, by our tests."], "caution": "Some of these results are doubtful; see the notes after them.", "values": {"net_doping_per_cm3": [1e+18, 1e+19, 1e+20, 1e+21], "seebeck_coefficient_microvolt_per_K": {"300 K": [-453, -261, -110, -29], "600 K": [-565, -369, -190, -55], "900 K": [-627, -430, -240, -80]}, "seebeck_coefficient_with_scattering_by_density_of_states_microvolt_per_K": {"300 K": [-394, -203, -57, -20], "600 K": [-491, -295, -123, -37], "900 K": [-554, -357, -174, -50]}, "seebeck_coefficient_by_axis_microvolt_per_K": {"a": {"300 K": [-459, -267, -116, -37], "600 K": [-575, -379, -199, -66], "900 K": [-639, -442, -252, -91]}, "b": {"300 K": [-430, -236, -70, 4], "600 K": [-511, -314, -129, -10], "900 K": [-560, -362, -172, -27]}, "c": {"300 K": [-450, -258, -107, -11], "600 K": [-558, -362, -181, -26], "900 K": [-612, -414, -223, -47]}}, "conductivity_over_relaxation_time_1e18_per_ohm_m_s": {"300 K": [0.047, 0.47, 4.4, 37], "600 K": [0.044, 0.44, 4.2, 35], "900 K": [0.041, 0.41, 4.0, 34]}, "conductivity_over_relaxation_time_by_axis_1e18_per_ohm_m_s": {"a": {"300 K": [0.082, 0.82, 8.1, 80], "600 K": [0.081, 0.81, 8.1, 78], "900 K": [0.08, 0.8, 8.0, 76]}, "b": {"300 K": [0.014, 0.13, 0.96, 2.1], "600 K": [0.0095, 0.092, 0.73, 2.1], "900 K": [0.0067, 0.066, 0.55, 2.0]}, "c": {"300 K": [0.046, 0.45, 4.1, 29], "600 K": [0.041, 0.41, 3.9, 26], "900 K": [0.036, 0.36, 3.5, 23]}}, "fermi_level_above_the_conduction_band_bottom_eV": {"300 K": [-0.07, 0.0, 0.1, 0.35], "600 K": [-0.2, -0.08, 0.07, 0.35], "900 K": [-0.36, -0.18, 0.02, 0.34]}, "conductivity_mass_in_electron_masses": {"300 K": [0.6, 0.6, 0.64, 0.76], "600 K": [0.64, 0.64, 0.67, 0.8], "900 K": [0.68, 0.69, 0.7, 0.83]}, "seebeck_mass_in_electron_masses": {"300 K": [0.73, 0.74, 0.87, 0.98], "600 K": [0.87, 0.88, 0.94, 0.94], "900 K": [0.94, 0.94, 0.97, 0.93]}, "highest_power_factor_over_relaxation_time_1e10_W_per_m_K2_s": {"300 K": 5.7, "600 K": 18, "900 K": 29}, "doping_at_that_power_factor_per_cm3": {"300 K": 3e+20, "600 K": 3e+20, "900 K": 4e+20}, "seebeck_coefficient_at_that_power_factor_microvolt_per_K": {"300 K": -74, "600 K": -122, "900 K": -147}, "with_a_coefficient_of_at_least_100_microvolt_per_K": {"highest_power_factor_over_relaxation_time_1e10_W_per_m_K2_s": {"300 K": 5.4}, "doping_at_that_power_factor_per_cm3": {"300 K": 1e+20}, "seebeck_coefficient_at_that_power_factor_microvolt_per_K": {"300 K": -101}}, "gap_of_these_bands_eV": 2.9}, "structure": {"cell": {"a": 3.861, "b": 17.436, "c": 12.265}, "sites": [["Sr", "4a", 0, 0.1177, 0], ["Sr", "4a", 0, 0.1299, 0.3634], ["Sc", "4a", 0, 0.2101, 0.6566], ["Ga", "4a", 0, 0.4404, 0.2476], ["S", "4a", 0, 0.0502, 0.6421], ["S", "4a", 0, 0.2919, 0.0191], ["S", "4a", 0, 0.3131, 0.3046], ["S", "4a", 0, 0.3509, 0.678], ["S", "4a", 0, 0.4989, 0.9062]], "relaxed_in": "r²SCAN", "starting_structure": "a calculated one from the Alexandria database"}, "ground_state": {"method": "r²SCAN", "program": "dft", "energy_above_hull_meV_per_atom": 13, "magnetic_order": "none"}, "notes_on_the_results": {"notes": ["The bands are r²SCAN's, corrected by a fit to HSE06's own levels at 36 k-points. Near the edges the fit misses a point that is left out of it by about 3 meV, on average.", "The bands have a gap of 2.90 eV, against a gap of 2.26 eV in r²SCAN with spin–orbit coupling.", "The sums count the calculated bands' states within 1.2 eV of the band edges, with BoltzTraP2's limit on the Fermi function's argument (fd._FD_XMAX) set to 60. For the second set, our script finds the mean squared velocity at each energy in bins of 0.005 meV, on up to eight randomly shifted k-meshes.", "BoltzTraP2 interpolated the bands from 301 k-points that symmetry leaves distinct, and misses further points near the edges by about 1 meV. The crystal's lattice planes lie up to 12.3 Å apart, so each k-point near a band edge was put on a line of 12 across the zone, at right angles to those planes. As a check, the sums were repeated with lines of half as many, and with a Fourier series that is smoother from one line to the next, each time with other random shifts. That changes the given tables of Seebeck coefficients and conductivities by 2% or less, with a coefficient's size taken as at least 86 μV/K and at most 500.", "The values without an axis are for grains of all orientations side by side. It can conduct under 5% as well along b as it does at best, so the coefficient there is of little use.", "The highest power factor is sought among the dopings of 10¹⁷ to 10²¹ per cm³ that give the coefficient the carriers' own sign, and leave the Fermi level within 0.5 eV of the gap. At 300 K its coefficient is under 100 μV/K in size, so the carriers' own conduction of heat would leave a poor thermoelectric."]}, "run_times": {"this_property": ["r²SCAN+SOC single point with band energies, 6 runs (18 atoms, 24 k-points): from 18 s (bands at 6 k-points) to 64 s (bands at 36 k-points) on 16 vCPUs, summing to 4.2 min.", "Gaussian-process model of a hybrid's correction to the bands, 3 runs: 1 to 2 s each on 4 vCPUs (AMD EPYC), summing to 5 s.", "HSE06+SOC single point with band energies, 2 runs (18 atoms, 10 k-points, light settings): 3.4 min (bands at 12 k-points) and 5.7 min (bands at 18 k-points) on 32 vCPUs (Intel Xeon).", "r²SCAN+SOC single point with band energies, 2 runs (18 atoms, 24 k-points, bands at 89 k-points): 2.2 to 4.3 min each on 16 vCPUs (Intel Xeon).", "BoltzTraP2, band interpolation and Boltzmann transport, 3 runs (18 atoms, 36 bands): from 43 s (301 irreducible k-points) to 46 s (238 irreducible k-points) on 4 vCPUs (Intel Xeon), summing to 2.2 min.", "Together these used 7.8 vCPU-hours."]}}